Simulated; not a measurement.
{"formula": "ScZn2", "space_group": "P6_3/mmc", "property": "orbital make-up of the electronic states", "method": {"name": "r²SCAN, with Löwdin's projections of the states", "program": "our DFT code", "known_error": "In our tests on 61 crystals, our DFT code and VASP agreed within 0.05 eV on a centre and 1 point on a share nine times in ten, but another choice of orbitals often changes a share by 10 to 60% of itself, and typically moves a centre by 0.1 eV, or by 0.3 for an early metal's d and 0.7 for a metal's p."}, "notes": ["Our DFT code projects the states on free atoms' orbitals, made orthogonal by Löwdin's method, and our own script averages over energy, so counts and shares are approximate.", "A shell's centre is the mean energy of the middle 80% of its filled states, over all its element's atoms, and its marks are the means around their 10% and 90% points. Its count includes its share of the bonds, so a formally empty shell has one too.", "In our tests against measurement (in arXiv:1505.05245 and arXiv:2007.11150), r²SCAN put the d states of Zn and Cd 1.6 to 3.2 eV too high.", "Energies are from the Fermi level, and states are counted down to −17 eV. A shell may have gaps between its marks, so its centre is a mean and needn't be a level. Weight in a distant band can pull a mark far out, and the centre too.", "Densities of states are of both spins, and are converged to about 5%, except beside narrow peaks and in dips. Those at the Fermi level are averaged over about 0.1 eV, so beside a steep edge they take in its tail.", "The rest of the states lies in shells that aren't named, such as most elements' outer s, or in no orbital, as between the atoms. Most metals' empty p shells aren't projected on, so their neighbours' counts and shares take in part of that weight.", "The d shell of Sc is wide enough to take in part of the neighbours' states, so its weight in the filled states and at the Fermi level can be too high.", "The remaining notes are on the crystal's structure and ground state.", "A real form can lie above another if it is made at high pressure or temperature. DFT can also misrank two forms, as r²SCAN puts rutile above anatase, and hcp Co above bcc."], "structure": {"cell": {"a": 5.217, "c": 8.409}, "sites": [["Sc", "4f", "1/3", "2/3", 0.0617], ["Zn", "2a", 0, 0, 0], ["Zn", "6h", 0.8291, 0.6582, 0.25]], "relaxed_in": "r²SCAN", "starting_structure": "a calculated one from the Materials Project"}, "values": {"filled_shells": {"Sc 3d": {"electrons_per_atom": 2.2, "centre_eV": -1.56, "lower_mark_eV": -5.4, "upper_mark_eV": -0.2}, "Zn 3d": {"electrons_per_atom": 10.0, "centre_eV": -7.47, "lower_mark_eV": -8.0, "upper_mark_eV": -7.0}}, "states_at_the_fermi_level_per_eV_per_atom": 0.75, "mean_states_per_eV_per_atom_in_ranges_from_the_fermi_level": {"−1.5 to 0 eV": 0.52, "−0.3 to 0 eV": 0.59, "0 to 0.3 eV": 0.89, "0 to 1.5 eV": 0.68}, "shares_at_the_fermi_level_percent": {"Sc 3d": 73, "Zn 3d": 1, "the rest": 26}, "states_at_the_fermi_level_per_eV_per_atom_of_its_element": {"Sc 3d": 1.64, "Zn 3d": 0.017}}, "ground_state": {"method": "r²SCAN", "program": "our DFT code", "energy_above_hull_meV_per_atom": 18, "magnetic_order": "none"}, "notes_on_the_results": {"notes": ["Within 1.5 eV of the Fermi level the density of states, per eV and atom and averaged over about 0.1 eV, is highest (1.11) at +0.55 eV. It stays above half of that from −0.28 to +0.78 eV. Within 1.5 eV of the Fermi level it is lowest (0.19) at the upper end of that range.", "The remaining notes are on the crystal's structure and ground state.", "The crystal lies 18 meV per atom above another structure of this formula, one built by analogy with a form of LuZn₂, in space group P6/mmm."]}, "run_times": {"this_property": ["Our DFT code, r²SCAN single point with density of states (12 atoms, 320 k-points, 1,800-point k-mesh for the density of states): 14 s on 16 vCPUs (AMD EPYC)."]}}